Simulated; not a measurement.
{"formula": "Sr6In5Al", "space_group": "Cmmm", "property": "plasma frequency and Fermi velocity", "method": {"name": "r²SCAN", "program": "The DFT code and BoltzTraP2 26.3.1", "known_error": "In our tests on 28 metals, its plasma frequencies missed the measured ones by 13% in the median and were mostly too high, most of all in the magnets Fe and FeSn, at 1.7 and 2.6 times the measured."}, "notes": ["BoltzTraP2 interpolated the bands from 8112 irreducible k-points. The sums over the Fermi surface are at 300 K, without spin–orbit coupling. The plasma frequency is Drude's, unscreened. All electrons are taken to have one mean free path λ, which isn't calculated. Correlations that make electrons heavier are left out."], "structure": {"cell": {"a": 5.719, "b": 17.157, "c": 8.058}, "sites": [["Sr", "4k", 0, 0, 0.2531], ["Sr", "8n", 0, 0.3346, 0.2519], ["In", "2b", 0.5, 0, 0], ["In", "4i", 0, 0.1671, 0], ["In", "4j", 0, 0.1666, 0.5], ["Al", "2c", 0.5, 0, 0.5]], "relaxed_in": "r²SCAN", "starting_structure": "a calculated one from the Alexandria database"}, "values": {"plasma_frequency_eV": 5.24, "rms_fermi_velocity_1e5_m_per_s": 8.24, "resistivity_times_mean_free_path_1e-16_ohm_m2": 15.4, "lowest_plasma_frequency_eV": 4.86, "highest_plasma_frequency_eV": 5.44, "resistivity_times_mean_free_path_along_best_axis_1e-16_ohm_m2": 14.3, "resistivity_times_mean_free_path_along_worst_axis_1e-16_ohm_m2": 17.8}, "ground_state": {"method": "r²SCAN", "program": "dft", "energy_above_hull_meV_per_atom": 50, "magnetic_order": "none"}, "notes_on_the_results": {"notes": ["The plasma frequency is 5.44 eV along b, 5.38 along a and 4.86 along c, with a root mean square of 5.24. On their own k-mesh, these sums have 0.51 states per eV and atom at the Fermi level.", "The resistivity times λ is 14.3 × 10⁻¹⁶ Ω m² along b, 14.5 along a and 17.8 along c, with a harmonic mean of 15.4.", "The remaining notes are on the crystal's structure and ground state.", "The crystal's relaxation began in space group P2/m with 12 atoms in the primitive cell, and ended within 0.03 Å of the higher symmetry of space group Cmmm."]}, "run_times": {"this_property": ["r²SCAN single point with band energies, 15 runs (12 atoms, 120 k-points): from 17 s (bands at 63 k-points) to 93 s (bands at 2,028 k-points) on 16 vCPUs (AMD EPYC), summing to 11 min.", "BoltzTraP2, band interpolation and Boltzmann transport, 5 runs (12 atoms): from 6 s (9 bands, 63 irreducible k-points) to 61 s (10 bands, 2,912 irreducible k-points) on 4 vCPUs (AMD EPYC), summing to 94 s.", "BoltzTraP2, band interpolation and Boltzmann transport (12 atoms, 10 bands, 8,112 irreducible k-points): 4.3 min on 32 vCPUs (AMD EPYC).", "Together these used 5.3 vCPU-hours."]}}